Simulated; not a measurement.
{"formula": "Rh4AgZnGa2", "space_group": "P4/mmm", "property": "optical response and colour of a metal", "method": {"name": "r²SCAN", "program": "dft", "known_error": "In our tests on 21 metals, its reflectance near 633 nm missed the measured one by 4 percentage points in the median, but by 19 to 28 in copper, TiN and AuAl₂, and in an earlier test by 38 in VN."}, "notes": ["The spectrum is that of independent particles, without local fields or spin–orbit coupling. The free electrons' damping isn't calculated, but taken as 0.1 eV. The transitions between bands are smeared by 0.1 eV, and their lifetimes, which would smooth peaks and dips, are left out.", "A reflectance is a flat surface's at normal incidence, and the colour is that of its mirror reflection in daylight. They and ε are means over polarisations. The film is free-standing and has that mean ε, and the sunlight is AM1.5G. The sphere is far smaller than the wavelength, and a value for a range is a mean over photon energy.", "The lowest plasmon is taken as the first energy at which ε₁ rises through zero with an ε₂ under 2, or under 5 if that zero is sharp. The strongest peak of energy loss can lie far higher. Over 8 eV ε₁ often grazes zero, so the plasmon can be many eV wide, and another zero could have counted. Its energy hasn't been tested against measurement."], "values": {"unscreened_plasma_energy_of_free_electrons_eV": 5.69, "polarisation_of_plasmon_and_onset": "none, as they are those of the mean ε", "lowest_plasmon_eV": 18.46, "interband_onset_eV": null, "reflectance_percent": {"450 nm": 51, "550 nm": 53, "633 nm": 53, "650 nm": 53}, "permittivity_at_633_nm": {"ε1": -0.66, "ε2": 18}, "interband_ε2": {"0.5 eV": 35, "0.75 eV": 25, "1 eV": 18, "1.25 eV": 16, "1.5 eV": 17, "2 eV": 18, "3 eV": 11, "5 eV": 6.4}, "plasmonic_quality_−ε1/ε2_at_633_nm": 0.04, "colour_CIELAB": {"L*": 78, "a*": -1, "b*": 2, "C*": 2}, "sunlight_absorbed_by_an_opaque_piece_percent": 40, "daylight_through_a_10_nm_film_percent": 25, "width_of_hyperbolic_range_eV": 0.0, "absorption_of_a_small_sphere_in_water_um2_per_um3": {"400 to 700 nm": 18, "700 to 1350 nm": 7.1}, "mean_interband_ε2_from_800_to_2500_nm": 21}, "structure": {"cell": {"a": 4.265, "c": 6.136}, "sites": [["Rh", "4i", 0, 0.5, 0.2621], ["Ag", "1a", 0, 0, 0], ["Zn", "1d", 0.5, 0.5, 0.5], ["Ga", "1b", 0, 0, 0.5], ["Ga", "1c", 0.5, 0.5, 0]], "relaxed_in": "r²SCAN", "starting_structure": "a calculated one from the Open Quantum Materials Database"}, "ground_state": {"method": "r²SCAN", "program": "dft", "energy_above_hull_meV_per_atom": 112, "magnetic_order": "none"}, "notes_on_the_results": {"notes": ["The mean ε₁ first rises through zero at 4.40 eV, but with an ε₂ of 5.9 that is too damped to count as a plasmon. The lowest zero that is sharp, or has little loss, is the plasmon at 18.46 eV.", "Up to 8 eV, the mean ε₂ of the transitions between bands has a local peak of 7.4 at 5.2 eV. It is already over 1 at 0.3 eV, the lowest energy that is looked at, so no onset is given. A clear window, in which it stays under 1 just above the plasmon, is looked for only where the plasmon lies under 5 eV.", "Between 0.5 and 5 eV, a small sphere of it in water absorbs with its most prominent peak at 4.36 eV, where its cross-section for each volume is 59 μm² per μm³ and ε is −0.13 + 5.9i. The sphere's plasmon needs ε₁ near −3.5 and a small ε₂.", "From 5.69 eV to 5.76 eV, ε₁ is negative for one polarisation and positive for another. But to count as hyperbolic it has to be larger in size than ε₂ in both, and no such range is 0.05 eV wide. Within that stretch it comes nearest at 5.72 eV, where ε is 0.72 + 5.6i across c and −0.14 + 6.9i along c."]}, "run_times": {"this_property": ["r²SCAN single point with independent-particle optics (8 atoms, 490 k-points, 245-point k-mesh for the optics, 120 bands, k·p interpolation between the k-points): 99 s on 4 vCPUs (Intel Xeon)."]}}